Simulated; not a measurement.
{"material": "amorphous Ti₀.₆Ca₀.₄O₁.₆ on monolayer WSe₂", "family": "amorphous insulators on monolayer channels", "design": {"channel": "WSe2", "host": "Ti", "guest": "Ca", "share": 0.4, "nitrogen": 0}, "what": "one periodic stack of amorphous Ti₀.₆Ca₀.₄O₁.₆ and monolayer WSe₂, with two interfaces", "formula": "Ca20Ti30W12H8O84Se24", "method": "A stack is periodic, with one perfect trigonal prismatic sheet of 12 formula units between the two faces of a film of the insulator. The film was melted and quenched alone by the learned potential PET-MAD, with every mass set to 25 u, and four hydrogens on each face, which extra anions balance (two H₂O in an oxide). Restraints kept it within 21 Å, the anions apart, and each hydrogen on an anion near its face. That potential, with D3's dispersion, laid the sheet on the film and set the stack's height. Then r²SCAN+rVV10 relaxed its atoms for up to about eight steps at Γ, and r²SCAN at one other k-point lined up the sheet and the film's middle by the potentials at their atoms. The insulator's edges are medians over 6 cells of the glass alone, which PET-MAD quenched and r²SCAN relaxed. They are from PBE0 with 1/ε∞ of exact exchange, in one snapshot of PET-MAD's zero-point and 300 K vibrations. The sheet is cut from the 2H crystal, as r²SCAN+rVV10 relaxes that. Its edges are the free sheet's in HSE06, each moved as spin–orbit coupling moves r²SCAN's. The code is our DFT code, but for the crystal, the spin–orbit shifts and the glass's ε∞, which are VASP's.", "check_against_measurements": {"summary": "This method failed its check, against 20 barriers for holes by photoemission on MoS₂ and WS₂ of one or more layers. A change of insulator was 1.31 eV off (root mean square), where 0.5 was allowed and predicting no change gives 1.28. The values were 1.0 eV off, and the worst, one each of TiO₂ and ZnO, 2.5 eV. Three changes of channel on silica were 0.95 eV off, against 0.57. Six conduction edges by internal photoemission were from 0.4 eV too low to 1.4 eV too high. These figures are from before hydrogen was tethered to the anions in the melt. The channel's gap, which the barrier for electrons subtracts, is unchecked, as are the density, the permittivity and the bonds.", "properties": {}}, "caveats": ["The barriers rest on the dipoles of the film's faces, which the potential and the assumed amount of hydrogen set, and the standard errors leave that out. The potential feels no long-range field, and nothing keeps a film unpolarised. So a stack's barriers are for the film's middle, between faces whose own can differ by 2 eV. An insulator that is grown on a sheet may meet it quite differently, and its screening of the sheet's gap isn't included.", "A stack has a gap if r²SCAN gives it over 0.3 eV at its one k-point. The others are averaged in, and the mean is unsound if they are the majority.", "By our own rule, a cell is partly crystallised if its cations' strongest Bragg peak is over half a perfect crystal's. Glassy ones have 0.15 to 0.4 of it, and some lie between.", "The hybrid's gaps of these glasses can miss those of real films by about 2 eV either way. Silica's is 9.9 eV against a measured 8.9 (Afanas'ev and Stesmans, 2000).", "The quick quench leaves defects in some films, such as molecules of water, or silicon with under four anions."], "this_stack": {"electron_barrier_ev": 1.655, "hole_barrier_ev": 2.071, "r2scan_gap_at_one_k_point_ev": 2.26}, "mean_of_all_stacks": {"electron_barrier_ev": 1.178, "hole_barrier_ev": 2.547, "percent_with_a_gap": 100.0}, "partly_crystallised": false, "strongest_bragg_peak_of_the_cations": 0.161, "closest_pair_across_without_hydrogen": {"atoms": "Se–O", "angstrom": 2.99}, "hydrogens_on_no_anion": 0, "quench_ps": 15.3, "structure_from_learned_potential": {"lattice_angstrom": [[11.424, 0.0, 0.0], [-5.712, 9.894, 0.0], [0.0, 0.0, 24.478]], "sites_fractional": [["W", 0.1484, 0.6573, 0.0657], ["Se", 0.8121, 0.3215, 0.999], ["Se", 0.8133, 0.3224, 0.1337], ["W", 0.3127, 0.9889, 0.0644], ["Se", 0.9807, 0.6567, 0.9985], ["Se", 0.981, 0.6572, 0.1337], ["W", 0.1477, 0.1573, 0.0645], ["Se", 0.8141, 0.8236, 0.9983], ["Se", 0.8146, 0.8241, 0.1328], ["W", 0.3141, 0.4905, 0.0653], ["Se", 0.9805, 0.1587, 0.9973], ["Se", 0.981, 0.1564, 0.1325], ["W", 0.4803, 0.8229, 0.0656], ["Se", 0.1475, 0.4906, 0.9976], ["Se", 0.1475, 0.4901, 0.1335], ["W", 0.48, 0.3251, 0.0646], ["Se", 0.1465, 0.9895, 0.9966], ["Se", 0.1479, 0.9912, 0.1327], ["W", 0.6464, 0.656, 0.0659], ["Se", 0.3139, 0.3248, 0.9965], ["Se", 0.3131, 0.3234, 0.1328], ["W", 0.8143, 0.9909, 0.065], ["Se", 0.4811, 0.657, 0.9975], ["Se", 0.4802, 0.6564, 0.1339], ["W", 0.6463, 0.1558, 0.0656], ["Se", 0.3144, 0.8223, 0.9971], ["Se", 0.3143, 0.8247, 0.1334], ["W", 0.8133, 0.4896, 0.0662], ["Se", 0.481, 0.1569, 0.997], ["Se", 0.4775, 0.1573, 0.1311], ["W", 0.9817, 0.8242, 0.0656], ["Se", 0.6484, 0.4904, 0.9977], ["Se", 0.6464, 0.4896, 0.1337], ["W", 0.9809, 0.324, 0.0656], ["Se", 0.6467, 0.9899, 0.9974], ["Se", 0.6479, 0.9897, 0.1333], ["O", 0.7172, 0.2188, 0.7749], ["Ca", 0.4526, 0.8474, 0.3858], ["O", 0.9125, 0.1913, 0.5315], ["O", 0.0694, 0.7807, 0.4397], ["O", 0.3483, 0.958, 0.4215], ["Ti", 0.7033, 0.2452, 0.3612], ["Ti", 0.8154, 0.321, 0.8423], ["O", 0.1089, 0.715, 0.8581], ["O", 0.6649, 0.8354, 0.3561], ["O", 0.788, 0.2785, 0.6147], ["O", 0.7183, 0.6787, 0.2864], ["Ti", 0.2455, 0.1448, 0.782], ["O", 0.0116, 0.5289, 0.3044], ["O", 0.2994, 0.6115, 0.3614], ["O", 0.7723, 0.6346, 0.7848], ["Ca", 0.8499, 0.7424, 0.4673], ["O", 0.5136, 0.8896, 0.7473], ["O", 0.5333, 0.4149, 0.7857], ["Ti", 0.7428, 0.7362, 0.7307], ["O", 0.0909, 0.4308, 0.4475], ["O", 0.3094, 0.1872, 0.4237], ["O", 0.5544, 0.0986, 0.6737], ["O", 0.5628, 0.895, 0.4666], ["Ti", 0.2695, 0.4571, 0.3887], ["O", 0.1054, 0.3236, 0.3477], ["O", 0.9209, 0.872, 0.7378], ["O", 0.0051, 0.9049, 0.5327], ["O", 0.6466, 0.0084, 0.5779], ["Ca", 0.4209, 0.2645, 0.3407], ["O", 0.8602, 0.4473, 0.5023], ["O", 0.9318, 0.0399, 0.3534], ["Ca", 0.8842, 0.5575, 0.718], ["Ti", 0.4265, 0.626, 0.6032], ["Ca", 0.8063, 0.5425, 0.311], ["Ti", 0.044, 0.4363, 0.6354], ["O", 0.8974, 0.7867, 0.3724], ["O", 0.1378, 0.7641, 0.5491], ["Ca", 0.9558, 0.7931, 0.8346], ["Ti", 0.5692, 0.4419, 0.6618], ["O", 0.4442, 0.7774, 0.6498], ["O", 0.5419, 0.265, 0.5027], ["O", 0.77, 0.0972, 0.6824], ["O", 0.1681, 0.1075, 0.7147], ["Ti", 0.2576, 0.426, 0.8191], ["Ti", 0.4082, 0.1297, 0.4543], ["O", 0.9311, 0.3855, 0.7009], ["Ti", 0.096, 0.893, 0.7164], ["O", 0.6972, 0.8467, 0.6869], ["O", 0.839, 0.246, 0.3123], ["O", 0.5871, 0.6977, 0.5651], ["Ca", 0.8163, 0.783, 0.603], ["O", 0.2143, 0.5433, 0.6558], ["O", 0.6226, 0.0641, 0.3605], ["Ca", 0.9449, 0.0641, 0.6987], ["O", 0.062, 0.7399, 0.7461], ["O", 0.1895, 0.1279, 0.3126], ["Ca", 0.6917, 0.0179, 0.2815], ["O", 0.9586, 0.0009, 0.8787], ["Ca", 0.064, 0.5896, 0.3961], ["O", 0.4161, 0.1472, 0.7717], ["O", 0.2771, 0.4013, 0.75], ["O", 0.9403, 0.4561, 0.8999], ["Ca", 0.4818, 0.4433, 0.5163], ["O", 0.2849, 0.0129, 0.5112], ["O", 0.1609, 0.9734, 0.8011], ["O", 0.3973, 0.4433, 0.3512], ["O", 0.8123, 0.4491, 0.3917], ["Ti", 0.9873, 0.1697, 0.8471], ["O", 0.8863, 0.9732, 0.2603], ["Ti", 0.0091, 0.3699, 0.2974], ["O", 0.463, 0.5307, 0.661], ["O", 0.7368, 0.6241, 0.6755], ["Ti", 0.3955, 0.0954, 0.6825], ["Ti", 0.1672, 0.9838, 0.5743], ["Ti", 0.5865, 0.2926, 0.7815], ["O", 0.8507, 0.6456, 0.55], ["Ti", 0.9368, 0.3366, 0.4865], ["O", 0.2813, 0.925, 0.7094], ["Ca", 0.0992, 0.0022, 0.3981], ["Ca", 0.2382, 0.7697, 0.6314], ["Ti", 0.8325, 0.1359, 0.6013], ["O", 0.0731, 0.4764, 0.552], ["O", 0.0223, 0.2651, 0.6359], ["O", 0.5749, 0.1167, 0.2455], ["Ca", 0.5715, 0.1828, 0.5801], ["O", 0.591, 0.6992, 0.7778], ["Ti", 0.8098, 0.8352, 0.3259], ["O", 0.4159, 0.2685, 0.6738], ["Ti", 0.9721, 0.598, 0.5571], ["O", 0.1563, 0.1351, 0.5718], ["O", 0.1879, 0.2259, 0.8332], ["Ti", 0.2468, 0.5536, 0.5085], ["O", 0.5885, 0.4135, 0.5951], ["O", 0.3628, 0.7075, 0.5505], ["Ti", 0.6143, 0.8661, 0.5291], ["O", 0.3163, 0.4675, 0.5664], ["O", 0.8267, 0.176, 0.871], ["O", 0.9286, 0.4717, 0.7982], ["O", 0.8853, 0.0096, 0.6054], ["O", 0.5644, 0.2453, 0.4062], ["O", 0.8052, 0.2398, 0.4369], ["O", 0.0455, 0.271, 0.2475], ["O", 0.7829, 0.9051, 0.505], ["Ti", 0.7013, 0.3951, 0.4549], ["Ti", 0.5953, 0.5766, 0.8244], ["Ca", 0.7835, 0.0284, 0.4228], ["O", 0.6646, 0.5255, 0.4589], ["O", 0.2466, 0.5982, 0.8048], ["Ti", 0.2196, 0.834, 0.4767], ["Ti", 0.759, 0.2547, 0.6936], ["Ca", 0.248, 0.3202, 0.6527], ["O", 0.016, 0.092, 0.4585], ["O", 0.4811, 0.9611, 0.8565], ["O", 0.6696, 0.3638, 0.7088], ["O", 0.7248, 0.671, 0.8815], ["Ti", 0.9846, 0.0563, 0.5275], ["O", 0.9126, 0.1032, 0.7858], ["Ti", 0.0515, 0.1522, 0.3025], ["Ca", 0.6695, 0.0045, 0.8133], ["Ca", 0.3886, 0.6343, 0.7292], ["O", 0.3427, 0.5023, 0.4613], ["Ca", 0.3004, 0.8624, 0.8009], ["O", 0.6631, 0.327, 0.8528], ["O", 0.2441, 0.6906, 0.4604], ["O", 0.6393, 0.3161, 0.3062], ["O", 0.0708, 0.88, 0.6406], ["O", 0.4865, 0.822, 0.2778], ["O", 0.992, 0.5798, 0.6298], ["Ti", 0.5876, 0.9276, 0.6823], ["O", 0.3393, 0.036, 0.6126], ["Ti", 0.082, 0.5544, 0.8393], ["Ca", 0.505, 0.6444, 0.3067], ["O", 0.4239, 0.5116, 0.8547], ["O", 0.0812, 0.3694, 0.8502], ["H", 0.8879, 0.9416, 0.2238], ["H", 0.4205, 0.8223, 0.2536], ["H", 0.5489, 0.1267, 0.2091], ["H", 0.6033, 0.2063, 0.266], ["H", 0.4818, 0.0006, 0.8912], ["H", 0.9078, 0.5165, 0.9106], ["H", 0.6936, 0.6876, 0.9155], ["H", 0.001, 0.0116, 0.9138]]}, "structure_after_r2scan": {"lattice_angstrom": [[11.424, 0.0, 0.0], [-5.712, 9.894, 0.0], [0.0, 0.0, 24.478]], "sites_fractional": [["W", 0.1104, 0.6463, 0.0671], ["Se", 0.7745, 0.3115, 0.9991], ["Se", 0.777, 0.3136, 0.1355], ["W", 0.2753, 0.9782, 0.0669], ["Se", 0.9432, 0.6467, 0.9994], ["Se", 0.9429, 0.646, 0.1354], ["W", 0.1099, 0.1468, 0.0672], ["Se", 0.7761, 0.8131, 0.9995], ["Se", 0.7761, 0.8133, 0.135], ["W", 0.2759, 0.4792, 0.0676], ["Se", 0.9441, 0.1484, 0.9986], ["Se", 0.9425, 0.147, 0.1348], ["W", 0.4431, 0.8126, 0.0672], ["Se", 0.1111, 0.4804, 0.9988], ["Se", 0.1092, 0.4798, 0.1357], ["W", 0.442, 0.3134, 0.0671], ["Se", 0.1096, 0.9796, 0.9988], ["Se", 0.1095, 0.9798, 0.1355], ["W", 0.6089, 0.6453, 0.0674], ["Se", 0.2759, 0.3134, 0.9986], ["Se", 0.2756, 0.3126, 0.1359], ["W", 0.7766, 0.9805, 0.0666], ["Se", 0.4425, 0.6457, 0.9989], ["Se", 0.4428, 0.6458, 0.1358], ["W", 0.6099, 0.1461, 0.0675], ["Se", 0.2768, 0.8125, 0.9985], ["Se", 0.2766, 0.8128, 0.1356], ["W", 0.7755, 0.4789, 0.0671], ["Se", 0.4428, 0.1461, 0.999], ["Se", 0.4411, 0.1458, 0.1345], ["W", 0.9432, 0.8134, 0.0673], ["Se", 0.6086, 0.4786, 0.9988], ["Se", 0.6091, 0.479, 0.1357], ["W", 0.9433, 0.3144, 0.0669], ["Se", 0.6092, 0.9798, 0.9987], ["Se", 0.6105, 0.9789, 0.1351], ["O", 0.7211, 0.2223, 0.7732], ["Ca", 0.4629, 0.8535, 0.3842], ["O", 0.9226, 0.1924, 0.5308], ["O", 0.0829, 0.7885, 0.4383], ["O", 0.362, 0.9651, 0.4222], ["Ti", 0.7172, 0.251, 0.3616], ["Ti", 0.8155, 0.3277, 0.8401], ["O", 0.1194, 0.711, 0.8603], ["O", 0.6792, 0.8426, 0.3535], ["O", 0.794, 0.2771, 0.6136], ["O", 0.728, 0.6851, 0.2836], ["Ti", 0.2501, 0.1464, 0.7827], ["O", 0.0231, 0.5329, 0.3039], ["O", 0.3077, 0.6159, 0.3611], ["O", 0.7868, 0.6334, 0.7834], ["Ca", 0.8667, 0.7502, 0.4653], ["O", 0.5222, 0.8876, 0.7494], ["O", 0.5462, 0.4299, 0.7692], ["Ti", 0.7566, 0.7415, 0.7322], ["O", 0.1039, 0.4353, 0.448], ["O", 0.3205, 0.1915, 0.4216], ["O", 0.5608, 0.0962, 0.6754], ["O", 0.5711, 0.8887, 0.4644], ["Ti", 0.281, 0.4622, 0.388], ["O", 0.1164, 0.3282, 0.3473], ["O", 0.9321, 0.8795, 0.7406], ["O", 0.0115, 0.9047, 0.5353], ["O", 0.6542, 0.008, 0.5748], ["Ca", 0.4356, 0.2727, 0.3404], ["O", 0.8679, 0.4456, 0.5026], ["O", 0.9479, 0.0435, 0.3528], ["Ca", 0.8978, 0.5604, 0.7163], ["Ti", 0.4282, 0.6252, 0.6034], ["Ca", 0.8187, 0.5517, 0.3126], ["Ti", 0.0566, 0.4354, 0.6343], ["O", 0.9079, 0.7848, 0.3685], ["O", 0.1468, 0.7703, 0.549], ["Ca", 0.966, 0.7892, 0.8346], ["Ti", 0.5816, 0.4508, 0.6623], ["O", 0.4541, 0.7786, 0.651], ["O", 0.5498, 0.2758, 0.5033], ["O", 0.7782, 0.0967, 0.6801], ["O", 0.182, 0.1107, 0.7136], ["Ti", 0.2682, 0.4255, 0.8209], ["Ti", 0.4189, 0.1367, 0.4547], ["O", 0.9425, 0.386, 0.6994], ["Ti", 0.1055, 0.8942, 0.7185], ["O", 0.7056, 0.8478, 0.6887], ["O", 0.8502, 0.2483, 0.3115], ["O", 0.5902, 0.6961, 0.5643], ["Ca", 0.8218, 0.7812, 0.602], ["O", 0.2278, 0.5441, 0.6548], ["O", 0.6347, 0.0692, 0.3608], ["Ca", 0.9561, 0.0682, 0.697], ["O", 0.0668, 0.7411, 0.7501], ["O", 0.2043, 0.1356, 0.3104], ["Ca", 0.7015, 0.0233, 0.2815], ["O", 0.9414, 0.9978, 0.8747], ["Ca", 0.0786, 0.5952, 0.3952], ["O", 0.4219, 0.1562, 0.7688], ["O", 0.2824, 0.3968, 0.7515], ["O", 0.9331, 0.456, 0.8997], ["Ca", 0.4998, 0.4612, 0.5158], ["O", 0.2941, 0.0189, 0.5113], ["O", 0.1702, 0.9751, 0.802], ["O", 0.4102, 0.451, 0.3503], ["O", 0.8252, 0.4538, 0.3924], ["Ti", 0.9933, 0.1771, 0.8468], ["O", 0.8981, 0.9806, 0.2589], ["Ti", 0.0205, 0.374, 0.2966], ["O", 0.4688, 0.53, 0.6612], ["O", 0.7495, 0.6305, 0.6758], ["Ti", 0.4008, 0.0908, 0.6827], ["Ti", 0.1743, 0.9792, 0.5754], ["Ti", 0.5942, 0.3026, 0.775], ["O", 0.8637, 0.6485, 0.5482], ["Ti", 0.9471, 0.3376, 0.4862], ["O", 0.2876, 0.9213, 0.7118], ["Ca", 0.1135, 0.0069, 0.3959], ["Ca", 0.2501, 0.7726, 0.6308], ["Ti", 0.8309, 0.131, 0.5989], ["O", 0.082, 0.4772, 0.5515], ["O", 0.0352, 0.2665, 0.6352], ["O", 0.6102, 0.1398, 0.2394], ["Ca", 0.5756, 0.2086, 0.5847], ["O", 0.6087, 0.7042, 0.7818], ["Ti", 0.8229, 0.8398, 0.323], ["O", 0.4338, 0.2654, 0.6643], ["Ti", 0.9838, 0.6001, 0.5567], ["O", 0.1667, 0.1342, 0.5735], ["O", 0.1909, 0.2242, 0.8347], ["Ti", 0.2542, 0.5536, 0.5076], ["O", 0.6078, 0.4362, 0.5945], ["O", 0.3625, 0.7054, 0.5529], ["Ti", 0.6245, 0.8642, 0.5273], ["O", 0.3237, 0.4679, 0.5645], ["O", 0.8318, 0.1868, 0.8689], ["O", 0.9427, 0.469, 0.7971], ["O", 0.8911, 0.0089, 0.6042], ["O", 0.5774, 0.2503, 0.4072], ["O", 0.8213, 0.2424, 0.4351], ["O", 0.0599, 0.2781, 0.2464], ["O", 0.7914, 0.9023, 0.5039], ["Ti", 0.7117, 0.4015, 0.4548], ["Ti", 0.6117, 0.5715, 0.8223], ["Ca", 0.7956, 0.0285, 0.4218], ["O", 0.679, 0.5347, 0.4574], ["O", 0.257, 0.5958, 0.8067], ["Ti", 0.2322, 0.8406, 0.4762], ["Ti", 0.7705, 0.2556, 0.693], ["Ca", 0.259, 0.3167, 0.6504], ["O", 0.0259, 0.0853, 0.4594], ["O", 0.4902, 0.9636, 0.8572], ["O", 0.6846, 0.3676, 0.7034], ["O", 0.7394, 0.6559, 0.8819], ["Ti", 0.9985, 0.0598, 0.5295], ["O", 0.9288, 0.1244, 0.783], ["Ti", 0.0647, 0.1575, 0.3011], ["Ca", 0.6791, 0.0067, 0.8149], ["Ca", 0.4012, 0.6321, 0.7308], ["O", 0.3561, 0.5107, 0.4601], ["Ca", 0.3071, 0.8572, 0.803], ["O", 0.6666, 0.3488, 0.8453], ["O", 0.2541, 0.6955, 0.4611], ["O", 0.6527, 0.3229, 0.3069], ["O", 0.0776, 0.88, 0.6428], ["O", 0.4926, 0.83, 0.2802], ["O", 0.0051, 0.5828, 0.6293], ["Ti", 0.5949, 0.9269, 0.6842], ["O", 0.3434, 0.0218, 0.6134], ["Ti", 0.0911, 0.5496, 0.8419], ["Ca", 0.516, 0.651, 0.3058], ["O", 0.4381, 0.4996, 0.8523], ["O", 0.0974, 0.3754, 0.8576], ["H", 0.8991, 0.9516, 0.2219], ["H", 0.4196, 0.8208, 0.2577], ["H", 0.5298, 0.114, 0.2183], ["H", 0.6277, 0.2227, 0.2627], ["H", 0.4889, 0.9974, 0.8929], ["H", 0.9078, 0.5238, 0.907], ["H", 0.7029, 0.6717, 0.9147], ["H", 0.9555, 0.9937, 0.9134]]}, "definitions": "The barrier for holes is the channel's valence edge less the insulator's, and that for electrons is the insulator's conduction edge less the channel's. By our own rule, the glass's valence edge passes over one filled level for every 20 anions, which in oxides usually puts it 0.2 to 0.7 eV under the highest, and with nitrogen can put it further. Its conduction edge passes over up to as many empty levels that are spread over fewer than ten atoms.", "run_times": ["r²SCAN and HSE06 on the channel in our DFT code, 2 runs (3 to 12 atoms): 24 to 45 s each on 16 vCPUs (AMD EPYC, Intel Xeon).", "melt, quench and vibrations of the glass with PET-MAD, 6 runs (104 atoms): 1,650 to 1,858 s each on 4 vCPUs (AMD EPYC).", "r²SCAN relaxation of the glass in our DFT code, 6 runs (104 atoms): 216 to 1,390 s each on 16 vCPUs (AMD EPYC, Intel Xeon).", "levels of the glass in our DFT code, once with HSE06 and twice with dielectric-dependent PBE0, 6 runs (104 atoms): 281 to 527 s each on 16 vCPUs (AMD EPYC, Intel Xeon).", "melt and quench of the film with PET-MAD, 16 runs (142 atoms): 1,912 to 2,545 s each on 4 vCPUs (AMD EPYC).", "relaxation of the sheet on the film with PET-MAD and D3, 16 runs (178 atoms): 501 to 804 s each on 4 vCPUs (AMD EPYC).", "r²SCAN+rVV10 relaxation of the stack in our DFT code, 16 runs (178 atoms): 92 to 715 s each on 16 vCPUs (AMD EPYC, Intel Xeon)."]}